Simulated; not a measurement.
{"formula": "Ba2Ti5O9", "space_group": "Pmm2", "property": "Raman spectrum", "method": {"name": "harmonic modes at Γ, from force constants by displacements in r²SCAN+U", "program": "The DFT code, with our own scripts for the modes and their symmetries", "known_error": "In our tests on 11 magnets with a gap, ten of them with a U, half of 62 measured Raman lines were met within 1.2%, and nine in ten within 3.8%; none of those crystals had an imaginary mode at Γ."}, "notes": ["Only a few kinds of bond are examined in naming a mode's motion, so it may also stretch others.", "The lines' areas aren't calculated.", "Scattering by magnons is left out.", "A negative frequency is an imaginary one.", "Wavevectors q are in the reciprocal axes of the conventional cell.", "The remaining notes are on the crystal's structure and ground state.", "r²SCAN+U can choose the wrong magnetic order, or give one to a crystal that really has none.", "A U can give moments to a compound with one d electron that really has none, as it does the metal SrVO₃, and VO₂, whose ions really pair.", "With a U, an order of the d orbitals can distort a crystal far more than it really does."], "caution": "Some of these results are doubtful; see the notes after them.", "values": {"lines_allowed_by_symmetry": 45, "strongest_line_cm-1": null, "strongest_line_percent_of_area": null, "strongest_line_efficiency_1e-9_per_cm_per_sr": null, "total_efficiency_1e-9_per_cm_per_sr": null, "lines": [{"frequency_cm-1": -159, "symmetry": "B1", "kinetic_energy_and_motion": "Ti 56%, O 44%; stretches Ti–O"}, {"frequency_cm-1": 88, "symmetry": "B2", "kinetic_energy_and_motion": "Ba 82%"}, {"frequency_cm-1": 94, "symmetry": "A2", "kinetic_energy_and_motion": "Ba 87%"}, {"frequency_cm-1": 97, "symmetry": "B1", "kinetic_energy_and_motion": "Ti 60%, Ba 23%, O 16%"}, {"frequency_cm-1": 102, "symmetry": "A1", "kinetic_energy_and_motion": "Ti 53%, Ba 29%, O 18%"}, {"frequency_cm-1": 132, "symmetry": "A1", "kinetic_energy_and_motion": "Ba 97%"}, {"frequency_cm-1": 132, "symmetry": "B2", "kinetic_energy_and_motion": "Ba 50%, Ti 27%, O 24%"}, {"frequency_cm-1": 167, "symmetry": "B2", "kinetic_energy_and_motion": "Ti 61%, O 21%, Ba 18%"}, {"frequency_cm-1": 168, "symmetry": "B1", "kinetic_energy_and_motion": "O 36%, Ba 34%, Ti 30%"}, {"frequency_cm-1": 170, "symmetry": "A1", "kinetic_energy_and_motion": "O 38%, Ti 35%, Ba 27%"}, {"frequency_cm-1": 183, "symmetry": "A2", "kinetic_energy_and_motion": "Ti 56%, O 31%"}, {"frequency_cm-1": 189, "symmetry": "A1", "kinetic_energy_and_motion": "Ti 87%"}, {"frequency_cm-1": 202, "symmetry": "B2", "kinetic_energy_and_motion": "Ti 88%"}, {"frequency_cm-1": 202, "symmetry": "B1", "kinetic_energy_and_motion": "Ti 60%, O 40%"}, {"frequency_cm-1": 213, "symmetry": "B2", "kinetic_energy_and_motion": "Ti 73%, O 22%"}, {"frequency_cm-1": 237, "symmetry": "B1", "kinetic_energy_and_motion": "Ti 76%, O 24%"}, {"frequency_cm-1": 247, "symmetry": "A1", "kinetic_energy_and_motion": "Ti 70%, O 30%"}, {"frequency_cm-1": 254, "symmetry": "B2", "kinetic_energy_and_motion": "O 71%, Ti 29%; stretches Ti–O"}, {"frequency_cm-1": 261, "symmetry": "B2", "kinetic_energy_and_motion": "O 69%, Ti 31%"}, {"frequency_cm-1": 265, "symmetry": "A1", "kinetic_energy_and_motion": "Ti 74%, O 26%"}, {"frequency_cm-1": 269, "symmetry": "A2", "kinetic_energy_and_motion": "O 66%, Ti 34%; stretches Ti–O"}, {"frequency_cm-1": 276, "symmetry": "A1", "kinetic_energy_and_motion": "Ti 55%, O 42%"}, {"frequency_cm-1": 283, "symmetry": "A1", "kinetic_energy_and_motion": "O 60%, Ti 39%"}, {"frequency_cm-1": 288, "symmetry": "B1", "kinetic_energy_and_motion": "O 58%, Ti 42%"}, {"frequency_cm-1": 297, "symmetry": "A1", "kinetic_energy_and_motion": "O 91%"}, {"frequency_cm-1": 302, "symmetry": "B1", "kinetic_energy_and_motion": "O 82%, Ti 18%"}, {"frequency_cm-1": 308, "symmetry": "B2", "kinetic_energy_and_motion": "O 97%"}, {"frequency_cm-1": 316, "symmetry": "A2", "kinetic_energy_and_motion": "O 99%"}, {"frequency_cm-1": 320, "symmetry": "B2", "kinetic_energy_and_motion": "O 99%"}, {"frequency_cm-1": 349, "symmetry": "B2", "kinetic_energy_and_motion": "O 69%, Ti 30%"}, {"frequency_cm-1": 364, "symmetry": "B2", "kinetic_energy_and_motion": "O 54%, Ti 46%; stretches Ti–O"}, {"frequency_cm-1": 420, "symmetry": "A1", "kinetic_energy_and_motion": "O 100%; stretches Ti–O"}, {"frequency_cm-1": 421, "symmetry": "B2", "kinetic_energy_and_motion": "O 83%, Ti 17%; stretches Ti–O"}, {"frequency_cm-1": 426, "symmetry": "B1", "kinetic_energy_and_motion": "O 98%; stretches Ti–O"}, {"frequency_cm-1": 435, "symmetry": "A2", "kinetic_energy_and_motion": "O 100%; stretches Ti–O"}, {"frequency_cm-1": 435, "symmetry": "A1", "kinetic_energy_and_motion": "O 99%; stretches Ti–O"}, {"frequency_cm-1": 437, "symmetry": "B2", "kinetic_energy_and_motion": "O 96%; stretches Ti–O"}, {"frequency_cm-1": 453, "symmetry": "B1", "kinetic_energy_and_motion": "O 96%"}, {"frequency_cm-1": 484, "symmetry": "A1", "kinetic_energy_and_motion": "O 98%; stretches Ti–O"}, {"frequency_cm-1": 509, "symmetry": "A1", "kinetic_energy_and_motion": "O 87%; stretches Ti–O"}, {"frequency_cm-1": 510, "symmetry": "B2", "kinetic_energy_and_motion": "O 96%; stretches Ti–O"}, {"frequency_cm-1": 534, "symmetry": "B1", "kinetic_energy_and_motion": "O 84%, Ti 16%; stretches Ti–O"}, {"frequency_cm-1": 542, "symmetry": "B2", "kinetic_energy_and_motion": "O 64%, Ti 36%"}, {"frequency_cm-1": 577, "symmetry": "A1", "kinetic_energy_and_motion": "O 84%, Ti 16%; stretches Ti–O"}, {"frequency_cm-1": 631, "symmetry": "A1", "kinetic_energy_and_motion": "O 93%; stretches Ti–O"}], "optical_modes_by_where_symmetry_allows_them": {"Raman": "5A2", "Raman and infrared": "15A1 + 10B1 + 15B2"}}, "structure": {"cell": {"a": 4.041, "b": 12.231, "c": 4.023}, "sites": [["Ba", "2g", 0, 0.3349, 0], ["Ti", "1a", 0, 0, 0.4984], ["Ti", "1c", 0.5, 0, 0.9988], ["Ti", "1d", 0.5, 0.5, 0.4855], ["Ti", "2h", 0.5, 0.1779, 0.4997], ["O", "1a", 0, 0, 0.9997], ["O", "1b", 0, 0.5, 0.511], ["O", "1d", 0.5, 0.5, 0.0204], ["O", "2g", 0, 0.1681, 0.5046], ["O", "2h", 0.5, 0.1683, 0.0076], ["O", "2h", 0.5, 0.3379, 0.5106]], "relaxed_in": "r²SCAN+U (U = 1.4 eV on Ti)", "starting_structure": "a calculated one, made by putting other elements into a structure from the Materials Project or the Crystallography Open Database and relaxing it with the learned potential PET-OMat"}, "ground_state": {"method": "r²SCAN+U", "program": "dft", "energy_above_hull_meV_per_atom": 40, "magnetic_order": "antiferromagnetic"}, "notes_on_the_results": {"notes": ["No program here can calculate the response to a field of this crystal in r²SCAN+U.", "An imaginary frequency means that in r²SCAN+U the crystal would distort along that vibration. Moving the atoms along the vibration at 159i cm⁻¹ would lower the space group to Pm.", "Its harmonic spectrum, by frozen waves, has a mode of 393i cm⁻¹ at q = (1/2, 1/2, 1/2), so the crystal may distort at 0 K, and all of this is for the undistorted structure. In a magnet with a gap, an imaginary mode of over half the spectrum's highest frequency may mean that the electrons' calculated state is itself unstable, or nearly so, to another order of charges or orbitals. Its size may then be far off, and it needn't show that the real crystal distorts.", "The remaining notes are on the crystal's structure and ground state.", "The crystal's relaxation began in space group P4/mmm with 16 atoms in the primitive cell, and didn't keep that symmetry.", "The lowest calculated mixture of competing phases rests on the fitted energy of Ti, with which that metal's compounds are usually off by 0.1 eV for each of its atoms, and seldom by over 0.3. Alloys and other metal-rich compounds of Ti are left out in r²SCAN+U, and one of them might lower the mixture.", "Against the structure on which the magnetic orders were first compared, the lowest one's relaxation shifts atoms by up to 0.07 Å."]}, "run_times": {"this_property": ["r²SCAN+U finite-difference Γ-point phonons with their ground state (32 atoms, 135 k-points, spin-polarised): 62 min on 16 vCPUs (Intel Xeon)."]}}